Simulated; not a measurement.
{"material": "bilayer HgPSe₃", "family": "van der Waals bilayers", "design": {"layer": "HgPSe3"}, "joint": "bilayer HgPSe₃", "method": "Two layers in vacuum, at 0 K, with their atoms and lattice relaxed in r²SCAN+rVV10 (PAW, 500 eV, and 700 eV for the lattice). They are also pressed up to 1.2 Å closer and relaxed again, and the lower minimum is kept. Stiffnesses are those between the layers' centres of mass, with each plane of atoms free to move as a whole, and that for shear is the mean of two directions. The parted layers keep the joint's lattice. Where a crystal has two unlike gaps that alternate, only one is calculated. Band gaps are found on a k-mesh, where any spin–orbit shift is r²SCAN's, and any shift to HSE06 is interpolated from a mesh that may be coarser. Energies and forces have no spin–orbit coupling or dipole correction. No other stacking, magnetic order or charge-density wave is sought.", "check_against_measurements": {"summary": "Against the shear modes of few-layer graphene, hBN and 18 stacks of chalcogenides, measured by Raman scattering or pump and probe, the mean shear stiffness was 38% off in a change between two of them, and it met the check's bar only without Bi₂Te₃ (Zhao et al., 2014), which had been set aside beforehand. It was too low in every case, and by 26 to 62% in the tellurides, among them MnBi₂Te₄ (Bartram et al., 2022), the only magnet or ternary, and one crystal's softer direction was threefold off (Froehlicher et al., 2017). Against breathing modes the normal stiffness was too low in 17 of 20 crystals, and most of its error is from Bi₂Te₃ and MnBi₂Te₄, whose measurements others contradict. The gap was 0.15 Å wider on average than 26 bulk crystals' (Crystallography Open Database), or 0.08 Å without the four whose outermost atoms are pnictogens. The work of separation missed its bar, and at 0.19 J/m² off in a change did no better than predicting none.", "properties": {"shear stiffness": {"bar": "met", "least_change_taken_as_resolved": "40%"}, "normal stiffness": {"bar": "missed, with an error in a change of 76% on all 20 crystals, against a bar of 28%, and 104% for predicting no change", "least_change_taken_as_resolved": "80%"}, "gap between the layers": {"bar": "missed, with an error in a change of 0.33 Å, against a bar of 0.15, and 0.64 for predicting no change", "least_change_taken_as_resolved": "0.35 Å"}}, "failed": {"work of separation": "an error in a change of 0.19 J/m², against a bar of 0.10 and 0.19 for predicting no change"}}, "start": "The layers began as they lie in a library's structure of the crystal, which a learned potential had relaxed. Their gap began at 2.86 Å. Once relaxed, they were pressed 1.2 Å closer and relaxed again, which led to the same energy, within 0.002 J/m².", "spins": "The calculation has no spin polarisation.", "k_mesh": [10, 10], "values": {"normal_stiffness_GPa_per_nm": 47.7, "breathing_mode_per_cm": 25.6, "breathing_mode_share_of_rigid_motion": 0.73, "shear_stiffness_GPa_per_nm": 10.5, "shear_modes_per_cm": [10.5, 13.1], "gap_between_outermost_nuclei_angstrom": 2.519, "nearest_atoms": "Se–Se", "nearest_distance_angstrom": 3.76, "work_of_separation_J_per_m2": 0.277, "rigid_pull_angstrom_and_J_per_m2": [[-0.3605, 0.0541], [-0.1805, 0.0112], [-0.0005, 0.0], [0.1795, 0.0077], [0.3595, 0.0257], [0.5395, 0.0486], [0.7195, 0.073], [0.8995, 0.0968], [1.0795, 0.1189]], "one_layer_as_it_lies_in_the_joint": {"method": "HSE06 plus r²SCAN's spin–orbit shift", "band_gap_eV": 2.2}, "bilayer": {"method": "HSE06 plus r²SCAN's spin–orbit shift", "band_gap_eV": 2.04}}, "structure_before_relaxing": {"lattice_angstrom": [[6.711, 0.0, 0.0], [-3.3555, 5.8431, 0.0], [0.0, 0.0, 25.92]], "symbols": ["Hg", "Se", "Se", "Se", "Se", "Hg", "P", "P", "Se", "Se", "Hg", "Se", "Se", "Se", "Se", "P", "Hg", "P", "Se", "Se"], "positions_angstrom": [[-0.308, 4.705, 8.427], [4.998, 2.306, 7.844], [1.603, 0.961, 7.699], [0.441, 3.538, 10.895], [2.148, 4.541, 7.209], [5.747, 1.138, 10.313], [2.838, 2.731, 8.237], [2.601, 3.112, 10.502], [3.836, 4.882, 11.04], [3.291, 1.302, 11.53], [3.433, 4.705, 17.493], [1.522, 0.961, 18.221], [2.685, 3.538, 15.025], [0.977, 4.541, 18.711], [4.838, 2.306, 18.076], [0.288, 2.731, 17.683], [4.089, 1.138, 15.607], [0.524, 3.112, 15.418], [-0.711, 4.882, 14.88], [-0.165, 1.302, 14.39]], "layer": [0, 0, 0, 0, 0, 0, 0, 0, 0, 0, 1, 1, 1, 1, 1, 1, 1, 1, 1, 1]}, "structure": {"lattice_angstrom": [[6.5826, 0.0, 0.0], [-3.2913, 5.7225, 0.0], [0.0, 0.0, 25.92]], "symbols": ["Hg", "Se", "Se", "Se", "Se", "Hg", "P", "P", "Se", "Se", "Hg", "Se", "Se", "Se", "Se", "P", "Hg", "P", "Se", "Se"], "positions_angstrom": [[-0.23, 4.713, 8.847], [4.945, 2.328, 8.029], [1.598, 0.915, 7.904], [0.432, 3.407, 11.115], [2.084, 4.445, 7.411], [5.627, 1.036, 10.318], [2.8, 2.68, 8.425], [2.57, 3.038, 10.688], [3.777, 4.795, 11.234], [3.264, 1.256, 11.701], [3.296, 4.713, 17.073], [1.467, 0.915, 18.017], [2.634, 3.407, 14.806], [0.982, 4.445, 18.51], [4.703, 2.328, 17.891], [0.265, 2.68, 17.495], [4.021, 1.036, 15.603], [0.496, 3.038, 15.233], [-0.712, 4.795, 14.686], [-0.199, 1.256, 14.22]], "layer": [0, 0, 0, 0, 0, 0, 0, 0, 0, 0, 1, 1, 1, 1, 1, 1, 1, 1, 1, 1]}, "run_times": ["r²SCAN+rVV10 relaxation of the lattice in the DFT code, 2 runs (20 atoms): 635 to 875 s each on 16 vCPUs (AMD EPYC).", "r²SCAN+rVV10 relaxation, 3 runs (10 to 20 atoms): 58 to 280 s each on 16 vCPUs (AMD EPYC).", "r²SCAN+rVV10 single points, 13 runs (20 atoms): 206 to 1,110 s each on 16 vCPUs (AMD EPYC, Intel Xeon).", "r²SCAN+rVV10 band edges, 4 runs (10 to 20 atoms): 14 to 51 s each on 16 vCPUs (AMD EPYC).", "r²SCAN spin–orbit band edges (10 atoms): 176 s on 16 vCPUs (AMD EPYC).", "HSE06 band edges, 2 runs (10 to 20 atoms): 138 to 536 s each on 16 vCPUs (AMD EPYC, Intel Xeon).", "r²SCAN spin–orbit band edges (20 atoms): 141 s on 60 vCPUs (AMD EPYC)."]}